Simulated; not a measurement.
{"formula": "Cd4Se3S", "space_group": "Pmn2_1", "property": "point defect", "of": {"defect": "Se on Cd's site", "site": ["Cd", "2a", 0, 0.83, 0.4846]}, "method": {"name": "HSE06 supercell at one k-point, with the atoms held where r²SCAN+rVV10 left them after a search in PBEsol, and corrected for its size", "program": "VASP 6.6.1, with our DFT code for the band gap and the permittivities, and pydefect 0.10.1 for the correction", "known_error": "This sort of defect wasn't checked systematically, but donors' levels deeper than 0.1 eV were 0.3 eV from measured ones on average, and anion vacancies' 0.5 eV."}, "notes": ["Charges from +4 to −2 were calculated, in a supercell of 48 atoms whose images lie 10.2 Å apart. There, at one mean-value k-point, away from Γ, VASP relaxed 24 defect structures with PBEsol, and then, with r²SCAN+rVV10, the best at each charge that the defect held. A relaxation stops, often at its first step in the second functional, once it is predicted to gain under 4 meV more in the first or 8 meV in the second, and that gain is counted. One that runs out of steps may have up to 50 meV left. The size correction (after Kumagai and Oba) uses a static permittivity of 9.2 to 9.8 by axis. Of three sites it is on the one that is lowest at a charge of +4, by 0.10 and 0.17 eV in PBEsol. Its other charges were started only there, and on another site its levels may differ.", "The remaining notes are on the crystal's structure and ground state.", "The gap in r²SCAN+rVV10 is typically 20 to 30% too narrow, by our tests."], "caution": "Some of these results are doubtful; see the notes after them.", "values": {"host_band_gap_eV": 1.72, "stable_charges": [2, 1, 0], "transition_levels": [{"charges": "+2/+1", "above_valence_band_eV": 0.23, "below_conduction_band_eV": 1.49}, {"charges": "+1/0", "above_valence_band_eV": 0.52, "below_conduction_band_eV": 1.21}]}, "structure": {"cell": {"a": 8.544, "b": 7.399, "c": 6.966}, "sites": [["Cd", "2a", 0, 0.1551, 0], ["Cd", "2a", 0, 0.83, 0.4846], ["Cd", "4b", 0.2437, 0.6707, 0.0009], ["Se", "2a", 0, 0.1633, 0.6203], ["Se", "4b", 0.2491, 0.3324, 0.1211], ["S", "2a", 0, 0.8316, 0.1202]], "relaxed_in": "r²SCAN+rVV10", "starting_structure": "a calculated one from the Alexandria database"}, "ground_state": {"method": "r²SCAN+rVV10", "program": "our DFT code", "energy_above_hull_meV_per_atom": 2, "magnetic_order": "none"}, "notes_on_the_results": {"notes": ["VASP then ran HSE06 on five of the defect's structures and on the perfect cell, with the atoms held. Those are the states that were stable in r²SCAN or might become so, and the hybrid hasn't tested any other charge. The valence-band top is the perfect cell's highest level, moved by r²SCAN's step from its k-point to the true top, and the gap of 1.7 eV is HSE06's by our DFT code.", "As the Fermi level rises through the gap, the defect's charge goes from +2 to +1, then 0. (+2/+1) lies 0.23 eV above the valence-band top and 1.49 eV below the conduction-band bottom. (+1/0) lies 0.52 eV above the valence-band top and 1.21 eV below the conduction-band bottom. No negative state was found to be stable in the gap (though the crossing (0/−2) lies only 0.02 eV inside the conduction band).", "Counting from the valence-band top, the study from r²SCAN+rVV10's energies, in the same gap, has (+2/+1) at 0.20 eV; (+1/0) at 0.54 eV; (0/−2) at 1.59 eV.", "At a charge of +2, it has 1 S at 2.44 Å and 3 Se at 2.53 to 2.62 Å, where Cd had 1 S at 2.54 Å and 3 Se at 2.64 Å. At a charge of +1, with one unpaired electron and 82% of the atoms' spin on two Se, it has 1 S at 2.45 Å and 3 Se at 2.55 to 3.09 Å, where Cd had 1 S at 2.54 Å and 3 Se at 2.64 Å, and lies 0.5 Å off the site. At a charge of 0, it has 1 S at 2.45 Å and 2 Se at 2.58 Å, where Cd had 1 S at 2.54 Å and 3 Se at 2.64 Å (of which 1 Se is now 3.40 Å away), and lies 0.9 Å off the site.", "That near the valence-band top, and at so high a charge, (+2/+1) may not lie in the gap at all, given the error of the correction for the cell's size.", "Places off the site weren't searched at a charge of +4, and so small an ion may lie lower at one. Only the nearest neighbours are listed, so longer bonds may be left out."]}, "run_times": {"this_property": ["Our DFT code, r²SCAN single point, 2 runs (16 atoms): 14 s (24 k-points) and 53 s (96 k-points) on 4 vCPUs (AMD EPYC).", "Our DFT code, r²SCAN single point with band energies (16 atoms, 24 k-points, bands at 54 k-points): 22 s on 16 vCPUs (AMD EPYC).", "Our DFT code, r²SCAN single point with band energies, 2 runs (16 atoms, bands at 4 k-points): 22 s (24 k-points) and 43 s (54 k-points) on 4 vCPUs (AMD EPYC).", "Our DFT code, HSE06 single point (16 atoms, 36 k-points): 3.8 min on 16 vCPUs (AMD EPYC).", "Our DFT code, r²SCAN DFPT Γ-point phonons, permittivity and Born charges with their ground state (16 atoms, 54 k-points, 250-point k-mesh for the density and further k-points of its own for the field's response): 6.5 min on 16 vCPUs (AMD EPYC).", "pydefect, finite-size charge corrections, 27 runs: 2 to 3 s each on 4 vCPUs, summing to 59 s.", "Its runs, timed or not, include those on the perfect crystal, and the semilocal search for the defect's structures."]}}